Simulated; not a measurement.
{"formula": "SrPdGa2Si", "space_group": "Imm2", "property": "relaxed structure and formation energy", "method": {"name": "r²SCAN", "program": "dft", "known_error": "On alloys and other crystals with few anions or none in our tests, it missed measured formation enthalpies by 0.05 eV per atom and volumes by 1.5% on average. Its competing phases and elements may have used any of our builds. Put on one zero, their energies agreed within 0.13 meV per atom in nine of ten, but about one magnetic run in fifty ended in another state."}, "notes": ["A learned potential took the relaxation's first steps, and DFT finished it. No distortion of lower symmetry was looked for, except any that an order of spins or orbitals brings, so the crystal may be unstable against one.", "The hull is built from a list of measured and predicted phases of these elements, in the same method. Most of those were relaxed by a learned potential and then loosely by DFT, which in a few left the potential's cell as it was.", "In our tests the cohesive energies of 22 transition metals missed by 0.4 eV per atom on average, and a compound carries its elements' errors in proportion.", "The states at the Fermi level are averaged over about 0.1 eV.", "A label such as Ga1 counts that element's sites, in the structure's order.", "Our list of phases has no other structure of this formula, so none was compared."], "values": {"formation_energy_eV_per_atom": -0.604, "energy_above_hull_meV_per_atom": 18, "cohesive_energy_eV_per_atom": 3.85, "band_gap_eV": 0.0, "states_at_fermi_level_per_eV_per_atom": 0.29, "unenhanced_sommerfeld_coefficient_mJ_per_K2_per_mol_of_atoms": 0.68, "density_g_per_cm3": 6.2, "volume_Å3_per_atom": 19.37, "magnetic_order": "none", "dimensions_of_bonding": 3, "is_polar": true, "nearest_neighbours_Å": {"Pd–Si": 2.5, "Ga–Si": 2.52, "Sr–Ga": 3.25}, "neighbours": {"Sr": "8 Ga (4 at 3.25, 2 at 3.40 and 2 at 3.44 Å), 4 Si at 3.27 Å and 4 Pd (2 at 3.32 and 2 at 3.51 Å)", "Pd": "2 Si at 2.50 Å, 6 Ga (2 at 2.61 and 4 at 3.01 Å) and 4 Sr (2 at 3.32 and 2 at 3.51 Å)", "Ga1": "1 Si at 2.53 Å, 2 Ga at 2.58 Å, 2 Pd at 2.61 Å and 4 Sr at 3.25 Å", "Ga2": "2 Si at 2.52 Å, 2 Ga at 2.58 Å, 4 Pd at 3.01 Å and 4 Sr (2 at 3.40 and 2 at 3.44 Å)", "Si": "2 Pd at 2.50 Å, 3 Ga (2 at 2.52 and 1 at 2.53 Å) and 4 Sr at 3.27 Å"}, "lowest_mixture_of_other_formulas": [{"formula": "SrPdGa3", "space_group": "Cmcm", "share_of_atoms": 0.4, "formation_energy_eV_per_atom": -0.659, "structure_is_from": "the Materials Project"}, {"formula": "Sr2Pd3Si5", "space_group": "Ibam", "share_of_atoms": 0.4, "formation_energy_eV_per_atom": -0.656, "structure_is_from": "Alexandria"}, {"formula": "SrGa4", "space_group": "I4/mmm", "share_of_atoms": 0.2, "formation_energy_eV_per_atom": -0.479, "structure_is_from": "the Materials Project"}], "energy_above_that_mixture_meV_per_atom": 18}, "structure": {"cell": {"a": 4.212, "b": 4.301, "c": 10.693}, "sites": [["Sr", "2a", 0, 0, 0], ["Pd", "2b", 0, 0.5, 0.2595], ["Ga", "2a", 0, 0, 0.6157], ["Ga", "2b", 0, 0.5, 0.7492], ["Si", "2a", 0, 0, 0.3793]], "relaxed_in": "r²SCAN", "before_relaxation": {"source": "a calculated one from the Alexandria database", "space_group": "Imm2", "cell": {"a": 4.238, "b": 4.351, "c": 10.762}, "sites": [["Sr", "2a", 0, 0, 0], ["Pd", "2b", 0, 0.5, 0.2603], ["Ga", "2a", 0, 0, 0.6152], ["Ga", "2b", 0, 0.5, 0.7497], ["Si", "2a", 0, 0, 0.3797]]}}, "notes_on_the_results": {"notes": ["The formation energy is relative to fcc Sr (ferromagnetic in r²SCAN, unlike the real metal; the moments lower that metal by about 8 meV per Sr atom), fcc Pd (ferromagnetic in r²SCAN, unlike the real metal; the moments lower that metal by about 10 meV per Pd atom), α-Ga and diamond Si.", "No lower state came from starting with parallel or opposed spins."]}, "run_times": {"relaxation_and_ground_state": ["The learned potential PET-MAD, first guess at the structure, which DFT may not use (5 atoms): 19 s on 4 vCPUs (AMD EPYC).", "r²SCAN single point, 9 runs: from 8 s (5 atoms, 320 k-points, light settings) to 22 s (5 atoms, 864 k-points) on 4 vCPUs (AMD EPYC), summing to 1.8 min.", "r²SCAN single point, 3 runs (10 atoms, spin-polarised, light settings): from 11 s (216 k-points) to 14 s (240 k-points) on 16 vCPUs (AMD EPYC), summing to 37 s.", "r²SCAN relaxation (5 atoms, 432 k-points, 6 steps): 20 s on 4 vCPUs (AMD EPYC).", "r²SCAN relaxation (5 atoms, 864 k-points, 5 steps): 12 s on 16 vCPUs (AMD EPYC).", "r²SCAN single point with band energies (5 atoms, 480 k-points, bands at 331 k-points): 22 s on 4 vCPUs (AMD EPYC).", "Together these used 24 vCPU-minutes."]}}